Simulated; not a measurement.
{"formula": "C8H9CuF8N4Sb", "space_group": "P4/nmm", "property": "Bader charges", "method": {"name": "r²SCAN+rVV10, with Bader's analysis of the density", "program": "our DFT code", "known_error": "In our tests on over 100 crystals, our DFT code's and VASP's mean charges of an element differed by 0.01 e in the median, and by about 0.3 e at most, in perchlorates, where our DFT code's match a calculation with all the electrons."}, "notes": ["Sites are numbered by element in the order of the structure's list, and are given only where an element's atoms differ by 0.05 e or more.", "A Bader charge is not an oxidation state: in a salt it's usually smaller, and in an alloy it also counts how the atoms share the space.", "Our own script averages the atoms' charges, and gives any maximum of the density on a bond between two like atoms of a non-metal or metalloid to those atoms.", "The values leave out spin–orbit coupling.", "The remaining notes are on the crystal's structure and ground state.", "Without a U, the gap in r²SCAN+rVV10 of a compound with moments on an open d shell can be several times too narrow.", "r²SCAN+rVV10 can choose the wrong magnetic order, or give one to a crystal that really has none."], "structure": {"origin_choice": 2, "cell": {"a": 9.603, "c": 6.79}, "sites": [["Cu", "2a", 0.75, 0.25, 0], ["Sb", "2c", 0.25, 0.25, 0.4369], ["C", "16k", 0.0326, 0.5694, 0.1649], ["N", "8g", 0.1013, 0.8987, 0], ["H", "2b", 0.75, 0.25, 0.5], ["H", "16k", 0.0607, 0.6248, 0.2976], ["F", "2c", 0.25, 0.25, 0.1586], ["F", "2c", 0.25, 0.25, 0.7157], ["F", "4f", 0.75, 0.25, 0.3333], ["F", "8i", 0.25, 0.0523, 0.4391]], "relaxed_in": "r²SCAN+rVV10", "starting_structure": "a measured one from the Crystallography Open Database"}, "values": {"mean_charges_e": {"Cu": 1.2, "Sb": 3.39, "C": 0.56, "N": -1.3, "H": 0.23, "F": -0.75}, "charges_of_unlike_sites_e": {"H1": 0.74, "H2": 0.17, "F1": -0.72, "F2": -0.72, "F3": -0.8, "F4": -0.73}, "mean_basin_volumes_Å3": {"Cu": 9.3, "Sb": 8.2, "C": 9.5, "N": 13.0, "H": 4.3, "F": 16.0}}, "ground_state": {"method": "r²SCAN+rVV10", "program": "our DFT code", "energy_above_hull_meV_per_atom": 200, "magnetic_order": "antiferromagnetic"}, "run_times": {"this_property": ["Our DFT code, r²SCAN+rVV10 single point with Bader charges (62 atoms, 72 k-points, spin-polarised): 1.7 min on 16 vCPUs (AMD EPYC)."]}}